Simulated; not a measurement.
{"formula": "BaMg3(CO3)4", "space_group": "R32", "property": "point defect", "of": {"defect": "La on Ba's site"}, "method": {"name": "r²SCAN supercell at one k-point, searched from several starting structures in PBEsol, relaxed in VASP, given its energies by single points in our DFT code, corrected for its size, and set against HSE06's band edges", "program": "VASP 6.6.1 for the supercells' structures, with our DFT code for their energies, our DFT code for the band edges and the permittivity, and pydefect 0.10.1 for the correction", "known_error": "Twenty donors' levels were 0.15 eV from measured ones on average, but the seven deeper than 0.1 eV were 0.4 off and the worst 1.4; formation energies were 0.5 eV off for Schottky and Frenkel pairs, nearly all in halides, and a like calculation of neutral oxygen vacancies was 0.8 eV off. All those tests but the oxygen vacancies' had VASP's energies for the supercells, and not our DFT code's. The cells weren't relaxed again in our DFT code, which would usually change the energies only slightly. A capture's relaxation and emission peak are more sensitive to that."}, "notes": ["Charges from +1 to −3 were calculated, in a supercell of 80 atoms whose images lie 9.6 Å apart. There, at one mean-value k-point, away from Γ, VASP relaxed 19 defect structures with PBEsol, and then, with r²SCAN, the best at each charge that the defect held. A relaxation stops, often at its first step in the second functional, once it is predicted to gain under 4 meV more in the first or 8 meV in the second, and that gain is counted. One that runs out of steps may have up to 50 meV left. The size correction (after Kumagai and Oba) uses a static permittivity of 8 to 20 by axis.", "Where La has a partly filled d or f shell, its levels are less sure, since r²SCAN misplaces such a shell.", "The remaining notes are on the crystal's structure and ground state.", "The gap in r²SCAN is typically 20 to 30% too narrow, by our tests."], "caution": "Some of these results are doubtful; see the notes after them.", "values": {"host_band_gap_eV": 6.81, "stable_charges": [1, -1, -2, -3], "further_charges_may_be_stable": true, "transition_levels": [{"charges": "+1/-1", "above_valence_band_eV": 5.05, "below_conduction_band_eV": 1.76}, {"charges": "-1/-2", "above_valence_band_eV": 5.91, "below_conduction_band_eV": 0.9}, {"charges": "-2/-3", "above_valence_band_eV": 6.18, "below_conduction_band_eV": 0.63}], "formation_energy_with_fermi_level_at_valence_band_top_eV": {"+1": -3.1, "0": 1.97, "-1": 7.0, "-2": 12.91, "-3": 19.09}, "formation_energy_with_fermi_level_in_mid_gap_eV": 0.31, "growth_for_these_energies": {"favours_the_defect": "most", "chemical_potentials_from_elements_at_0_K_eV": {"La": -5.97, "Ba": -4.78}, "in_equilibrium_with": ["the phases into which the crystal would decompose, in its place", "elemental C", "solid BaCO₃ from the Materials Project", "solid La₂(CO₃)₃ from our own calculations", "solid La₂O₂(CO₃) from the Materials Project"]}, "unpaired_electrons": {"+1": 0, "-1": 0, "-2": 1, "-3": 0}, "capture_of_a_carrier": {"charge_before": -1, "captures": "hole", "zero_phonon_line_eV": 5.03, "relaxation_energy_eV": null, "mean_phonon_energy_meV": null, "huang_rhys_factor": null, "classical_barrier_to_nonradiative_capture_eV": null, "emission_peak_if_radiative_eV": null, "emission_width_at_300_K_eV": null}}, "structure": {"cell": {"a": 9.638, "c": 8.128}, "sites": [["Ba", "3a", 0, 0, 0], ["Mg", "9d", 0.5488, 0, 0], ["C", "3b", 0, 0, 0.5], ["C", "9e", 0.4496, 0, 0.5], ["O", "9e", 0.5854, 0, 0.5], ["O", "9e", 0.8659, 0, 0.5], ["O", "18f", 0.0121, 0.2164, 0.2007]], "relaxed_in": "r²SCAN", "starting_structure": "a calculated one from the Alexandria database"}, "ground_state": {"method": "r²SCAN", "program": "our DFT code", "energy_above_hull_meV_per_atom": 36, "magnetic_order": "none"}, "notes_on_the_results": {"notes": ["Aligned by the mean electrostatic potential, HSE06's valence-band top lies 0.93 eV below r²SCAN's, and its conduction-band bottom 0.43 eV above r²SCAN's, whose gap is 5.46 eV with the supercell's settings. Unless it is said below, a deep level stays put while those edges move, so its depth changes by that edge's shift.", "The formation energies and levels are from single points in our DFT code with r²SCAN, at the same k-point, on the structures that VASP relaxed: the perfect cell's and the defect's at charges of +1, 0, −1, −2 and −3. The elements' energies are our DFT code's too, as the chemical potentials are. The structures, the spins, the orbitals that decide which states count and the relaxation that follows a capture are VASP's. So are r²SCAN's own gap and band edges above, and the energy by which the perfect crystal traps a carrier, which therefore compares only roughly with the energies here.", "The level (+1/−1) takes more than one electron at once, but there the charge 0 lies 0.02 eV higher, so near that a negative U isn't shown.", "At a charge of +1, it has 6 O at 2.43 Å and 6 C at 3.07 Å, where Ba had 6 O at 2.60 Å and 6 C at 3.13 Å. At a charge of −1, it has 6 O at 2.33 to 2.65 Å and 5 C at 2.40 to 3.25 Å, where Ba had 6 O at 2.60 Å and 6 C at 3.13 Å (of which 1 C is now 3.38 Å away), and lies 0.4 Å off the site. At a charge of −2, with one unpaired electron and 44% of the atoms' spin on one C, it has 6 O at 2.32 to 2.69 Å and 4 C at 2.40 to 3.15 Å, where Ba had 6 O at 2.60 Å and 6 C at 3.13 Å (of which 2 C are now 3.37 to 3.45 Å away), and lies 0.5 Å off the site. At a charge of −3, it has 6 O at 2.35 to 2.71 Å and 4 C at 2.42 to 3.11 Å, where Ba had 6 O at 2.60 Å and 6 C at 3.13 Å (of which 2 C are now 3.49 Å away), and lies 0.6 Å off the site.", "These energies put the crystal 36 meV per atom above its competing phases of other formulas, so it is taken as level with them, which narrows the chemical potentials' range or fixes them.", "At a charge of −1 the defect can capture a hole from the valence-band top, which frees 5.03 eV. The energy that the atoms then give to phonons is too sensitive to the small forces that were left on the initial structure, so it isn't given, and nor is what follows from it. Any error in HSE06's gap passes into these energies. This capture is at the level (0/−1), 5.03 eV above the valence-band top and 1.79 eV below the conduction-band bottom. That isn't among the levels above, since the state at a charge of 0 misses being stable by 0.02 eV where it comes nearest. In that state, with one unpaired electron and 61% of the atoms' spin on one C and one La, it has 6 O at 2.34 to 2.54 Å and 6 C at 2.65 to 3.25 Å, where Ba had 6 O at 2.60 Å and 6 C at 3.13 Å. The hole is taken from its band's edge, though by this method it first traps itself in this crystal, by 1.21 eV, which would lower the zero-phonon line by as much.", "O₂ is taken as no richer than at 1000 K and 1 bar, and all else is at 0 K. With the Fermi level less than 3.10 eV above the valence-band top, or less than 0.45 eV below the conduction-band bottom, its energy is below zero, so it would form until it had pushed the Fermi level back.", "By this method, the last electron at a charge of −2 and −3 is bound hardly more deeply, if at all, than one that traps itself in the perfect crystal, which gains 1.82 eV with its self-interaction avoided. So it may belong or pass to the host, and those charges may not be stable. This La has its usual valence at a charge of +1, so at −1, −2 and −3 the last electrons may be trapped on the host's atoms beside it. Only the nearest neighbours are listed, so longer bonds may be left out. HSE06 often makes so wide a gap too narrow, by a few tenths of an eV or, in the widest, by over 2 eV, so levels may lie further from one edge or both than is given, and one just inside the true gap may be missed. The edges' error also passes into the formation energies of charged states, and of those with a shallow or localised carrier."]}, "run_times": {"this_property": ["Our DFT code, r²SCAN single point (20 atoms, 54 k-points): 11 s on 4 vCPUs (AMD EPYC).", "Our DFT code, HSE06 single point with band energies (20 atoms, 3×3×3 k-mesh, bands at 4 k-points): 45 s on 16 vCPUs (AMD EPYC).", "Our DFT code, r²SCAN single point with band energies (20 atoms, 100 k-points, bands at 4 k-points): 13 s on 4 vCPUs (AMD EPYC).", "Our DFT code, r²SCAN DFPT Γ-point phonons, permittivity and Born charges with their ground state (20 atoms, 54 k-points, further k-points of its own for the field's response): 33 s on 16 vCPUs (AMD EPYC).", "pydefect, finite-size charge corrections, 21 runs: 2 to 3 s each on 4 vCPUs, summing to 47 s.", "Our DFT code, r²SCAN single point, 6 runs (80 atoms, 1 k-point): from 11 s to 68 s (spin-polarised, charged cell) on 4 vCPUs (Intel Xeon), summing to 4.2 min.", "Its runs, timed or not, include those on the perfect crystal, and any on an element, but not those behind its hull of competing phases."]}}